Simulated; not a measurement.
{"formula": "Bi2O2Se", "space_group": "C2/c", "property": "surface energy and band edges", "of": {"face": "(1 1 0)", "termination": "Se, with Bi at 0.55 Å beneath it as cut"}, "method": {"name": "r²SCAN+rVV10 on a slab, with HSE06 for the band edges that are marked so", "program": "dft", "known_error": "In our tests on ten faces, ionisation energies were on average 0.4 eV off in HSE06 and 0.8 in r²SCAN, and up to 1.1 and 1.7 too low (MgO), and seven faces' affinities 0.3 and 0.4 eV off on average, and up to 0.9 and 1.2; the surface energy is untested."}, "notes": ["Layers, chains or molecules can stay where the learned potential left them, with forces under the limit, so the outer atoms' moves are unsure.", "The slab is bare and stoichiometric. A learned potential (PET-OMat) chose its cut and starting positions, from which r²SCAN+rVV10 relaxed it, with its middle held. A reconstruction may have been missed.", "The remaining notes are on the crystal's structure and ground state.", "Without spin–orbit coupling, the gap in r²SCAN+rVV10 of a compound of Pb, Bi or Po can be far wider than the real one, as it is in PbTe and Bi₂Te₃.", "With spin–orbit coupling a gap in r²SCAN+rVV10 is usually too narrow, so it needn't be nearer the real one than the gap without."], "caution": "Some of these results are doubtful; see the notes after them.", "values": {"surface_energy_J_per_m2": 0.35, "ionisation_energy_eV": 5.13, "electron_affinity_eV": 3.87, "ionisation_energy_hse06_eV": 5.34, "electron_affinity_hse06_eV": 3.73, "gap_at_face_eV": 1.27, "tensile_surface_stress_averaged_over_directions_N_per_m": -0.8, "outer_atoms_move_out_from_slab_middle_A": {"Se": -0.29}}, "measured": ["Measured on Bi2O2Se (I4/mmm): ionisation energy 5.1 eV (n-type, valence band level)."], "structure": {"cell": {"a": 9.985, "b": 6.789, "c": 6.963, "beta": 123.51}, "sites": [["Bi", "8f", 0.1355, 0.1845, 0.1679], ["O", "8f", 0.1146, 0.0965, 0.4808], ["Se", "4e", 0, 0.576, 0.25]], "relaxed_in": "r²SCAN+rVV10", "starting_structure": "a calculated one from the Alexandria database", "slab": {"atoms": 40, "thickness_A": 21.0, "surface_cell": {"a": 6.04, "b": 6.82, "gamma": 65.2}}}, "ground_state": {"method": "r²SCAN+rVV10", "program": "dft", "energy_above_hull_meV_per_atom": 127, "magnetic_order": "none"}, "notes_on_the_results": {"notes": ["Relaxing moves Se atoms by up to 1.3 Å, so the values are of a face that has rearranged, and may no longer end as it was cut.", "The cut breaks 10.7 Bi–Se (3.17 Å) bonds per nm², besides 5.3 Bi–O (2.77 Å) and 5.3 Bi–Se (3.44 Å) contacts, for the two new faces together.", "The values leave out spin–orbit coupling, which takes the crystal's gap from 1.27 to 1.09 eV, and can move both band edges.", "The remaining notes are on the crystal's structure and ground state.", "The crystal lies 127 meV per atom above another structure of this formula, one from the Materials Project in space group I4/mmm."]}, "run_times": {"this_property": ["The learned potential PET-OMat, first guess at the structure, which DFT may not use (10 atoms): 8 s on 4 vCPUs (Intel Xeon).", "The learned potential PET-OMat, screening and relaxations of candidate slabs, 3 runs (at most 128 atoms): from 39 s (1 face) to 6.3 min (15 faces) on 16 vCPUs, summing to 8.2 min.", "r²SCAN+rVV10 relaxation in a fixed cell, 6 runs (9 k-points, cell with vacuum): from 19 s (30 atoms, 6 steps) to 45 s (50 atoms, 9 steps) on 16 vCPUs (AMD EPYC), summing to 3.2 min.", "r²SCAN+rVV10 single point, 6 runs (cell with vacuum): from 11 s (30 atoms, 9 k-points) to 25 s (50 atoms, 12 k-points) on 16 vCPUs (AMD EPYC), summing to 1.7 min.", "r²SCAN+rVV10 single point, 6 runs: from 12 s (10 atoms, 54 k-points) to 33 s (30 atoms, 4 k-points, cell with vacuum) on 4 vCPUs (AMD EPYC), summing to 2.3 min.", "r²SCAN+rVV10 single point with band energies, 3 runs (cell with vacuum): from 44 s (50 atoms, 9 k-points, bands at 16 k-points) to 48 s (50 atoms, 12 k-points, bands at 20 k-points) on 16 vCPUs (AMD EPYC), summing to 2.3 min.", "r²SCAN+rVV10 single point with band energies, 2 runs (10 atoms, bands at 1 k-point): 11 s (36 k-points) and 16 s (80 k-points) on 4 vCPUs (AMD EPYC).", "HSE06 single point with band energies (10 atoms, 80 k-points, bands at 8 k-points): 28 s on 16 vCPUs (AMD EPYC).", "HSE06 single point, 3 runs (30 atoms, 4 k-points, cell with vacuum): 4.5 to 4.8 min each on 16 vCPUs (AMD EPYC), summing to 14 min.", "Together these used 8.2 vCPU-hours.", "These runs were for 3 cuts of its faces together."]}}